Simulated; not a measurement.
{"formula": "AgCuSe4", "space_group": "P2/c", "property": "Bader charges", "method": {"name": "r²SCAN, with Bader's analysis of the density", "program": "our DFT code", "known_error": "In our tests on over 100 crystals, our DFT code's and VASP's mean charges of an element differed by 0.01 e in the median, and by about 0.3 e at most, in perchlorates, where our DFT code's match a calculation with all the electrons."}, "notes": ["A Bader charge is not an oxidation state: in a salt it's usually smaller, and in an alloy it also counts how the atoms share the space.", "Our own script averages the atoms' charges, and gives any maximum of the density on a bond between two like atoms of a non-metal or metalloid to those atoms.", "Electrons between the atoms, as in an electride, count as an atom's unless the density has a maximum there.", "The remaining notes are on the crystal's structure and ground state.", "r²SCAN puts Cu's and Ag's filled d levels too high, so such a compound's gap is typically 0.6 to 1.1 eV too narrow, and can close."], "caution": "The crystal's structure or ground state is in some doubt; see the notes after the results.", "values": {"mean_charges_e": {"Ag": 0.37, "Cu": 0.51, "Se": -0.22}, "mean_basin_volumes_Å3": {"Ag": 20.3, "Cu": 13.5, "Se": 25.2}}, "structure": {"cell": {"a": 8.184, "b": 4.249, "c": 9.108, "beta": 121.82}, "sites": [["Ag", "2e", 0, -0.0021, 0.25], ["Cu", "2b", 0.5, 0.5, 0], ["Se", "4g", 0.2259, 0.4549, 0.717], ["Se", "4g", 0.3081, 0.1449, 0.5458]], "relaxed_in": "r²SCAN", "starting_structure": "a calculated one from the Alexandria database"}, "ground_state": {"method": "r²SCAN", "program": "our DFT code", "energy_above_hull_meV_per_atom": 24, "magnetic_order": "none"}, "notes_on_the_results": {"notes": ["The remaining notes are on the crystal's structure and ground state.", "Learned potentials relaxed some other structures of this formula and put them higher, and DFT didn't calculate them, so one may still be lower."]}, "run_times": {"this_property": ["Our DFT code, r²SCAN single point with Bader charges (12 atoms, 336 k-points): 20 s on 16 vCPUs (AMD EPYC)."]}}